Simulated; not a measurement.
{"material": "amorphous Zn₆₂Sn₃₈ oxide", "family": "amorphous oxide semiconductors", "design": {"base": "Zn", "second": "Sn", "second_percent": 38, "third": null, "third_percent": 0, "fourth": null, "fourth_percent": 0}, "nominal_atomic_percent": {"O": 57.98, "Sn": 15.97, "Zn": 26.05}, "method": "One cell of this glass, which learned potentials quenched from the melt and DFT then relaxed. One cell's values scatter about the glass's. Springs kept the hot anions from pairing. So fast a quench leaves more disorder than a real glass has, and the composition may really crystallise or unmix. VASP then calculated the cells in r²SCAN+rVV10 at one k-point, without spin. A cell counts as relaxed if no force is over 0.15 eV/Å. A learned potential proposes how the ions follow a strain or a field, and directions in which it slides are pinned. That can leave one cell's modulus a fifth too high. The moduli are Voigt's averages, an upper bound. Neighbours are counted within 1.32 times the cation's usual distance to its three nearest anions, and their means are over the cations. The mean bond length averages each kind of bond's median. The formation energy is from the elements' crystals and molecules, whose runs had their own cutoff and k-meshes, with no correction. The electrons' responses are plain r²SCAN's. ε∞ is from our DFT code, by perturbation theory on a 3×3×3 mesh, with the cells as VASP had relaxed them. The ions' part of κ is VASP's, with Born charges from a finite field at one k-point. The spectrum is VASP's, of independent electrons on a 3×3×3 mesh, with the empty bands raised by HSE06's shift. Tauc's line is fitted where α is 30,000 to 200,000 per cm, and no gap is given where it ends well below the cells' lowest transitions. The index is at 633 nm, from our DFT code's ε∞, with that spectrum's dispersion.", "check_against_measurements": {"summary": "Against measurements on dense films and bulk glasses of oxides and oxynitrides, this method's mean error, and its root-mean-square error in a change, were: density 1% low and 5% (45 cases); Young's modulus 18% low and 21% (29 cases); index 1% high and 3% (34 cases); dielectric constant κ 3% low and 37% (76 cases); Tauc gap 13% low and 23% (31 cases, and 1 with no value). Over amorphous materials of all sorts, they were 1% high and 2% for 50 bond lengths, and 1% high and 13% for 53 coordination numbers. No formation energy or thermal conductivity was compared. Those cases had ε∞ from VASP's finite field at one k-point, so the index and κ with our DFT code's ε∞ haven't been compared with measurements.", "properties": {"density": {"bar": "met", "least_change_taken_as_resolved": "12%"}, "Young's modulus": {"bar": "missed, with an error in a change of 21% (23% among films), against a bar of 11% and 64% for predicting no change", "least_change_taken_as_resolved": "26%"}, "refractive index": {"bar": "missed, with an error in a change of 4.1% among films, against a bar of 3.5% and 19% for predicting no change", "least_change_taken_as_resolved": "7%"}, "dielectric constant κ": {"bar": "missed, with an error in a change of 37% (45% among films), against a bar of 15% and 90% for predicting no change", "least_change_taken_as_resolved": "57%"}, "mean bond length": {"bar": "missed, with an error in a change of 2.7% among films, against a bar of 2% and 22% for predicting no change", "least_change_taken_as_resolved": "4%"}, "mean coordination number": {"bar": "missed, with an error in a change of 13% (15% among films), against a bar of 10% and 69% for predicting no change", "least_change_taken_as_resolved": "17%"}}}, "atoms_in_the_cell": {"O": 58, "Sn": 16, "Zn": 26}, "density_g_per_cm3": 6.062, "youngs_modulus_gpa": 93.257, "mean_coordination": 4.905, "mean_bond_length_angstrom": 2.017, "formation_energy_ev_per_atom": -1.663, "static_dielectric_constant": 15.567, "refractive_index": 2.114, "bulk_modulus_gpa": 102.277, "shear_modulus_gpa": 34.59, "electronic_dielectric_constant": 4.222, "hse06_gap_between_levels_at_gamma_ev": 2.356, "failures": [], "structure_from_the_learned_potential": {"cubic_cell_side_angstrom": 10.769, "positions_angstrom": {"O": [[6.334, 2.877, 3.856], [8.207, 0.559, 3.308], [2.405, 0.446, 1.607], [10.389, 10.757, 1.295], [2.347, 10.343, 4.405], [6.504, 0.115, 8.277], [5.361, 4.309, 6.489], [6.091, 7.575, 3.44], [0.182, 5.149, 3.107], [6.107, 6.819, 6.546], [6.474, 9.597, 5.722], [1.351, 9.475, 7.296], [3.425, 7.422, 10.109], [0.569, 3.05, 0.402], [8.844, 5.584, 0.242], [0.206, 4.38, 5.932], [3.994, 8.795, 1.771], [8.736, 6.502, 8.399], [0.509, 1.851, 3.551], [5.352, 2.418, 9.283], [0.284, 1.263, 9.221], [1.386, 9.169, 10.322], [5.945, 4.534, 1.5], [1.025, 8.672, 2.378], [8.718, 8.499, 10.456], [2.795, 1.421, 9.468], [9.105, 8.096, 2.359], [8.194, 5.567, 3.191], [0.398, 4.425, 8.72], [4.468, 10.45, 10.464], [4.054, 8.125, 5.604], [9.11, 3.282, 3.954], [0.718, 6.994, 8.109], [3.149, 2.744, 4.758], [3.115, 6.196, 2.009], [4.903, 0.104, 3.729], [7.785, 1.53, 5.8], [9.196, 9.722, 7.626], [3.953, 9.385, 8.075], [3.287, 4.3, 10.245], [6.201, 7.258, 0.774], [8.676, 3.035, 8.838], [0.463, 6.929, 0.521], [10.384, 10.232, 4.458], [6.185, 5.446, 9.238], [4.292, 1.111, 6.782], [4.621, 5.176, 3.906], [8.3, 4.5, 6.28], [6.443, 8.323, 9.044], [8.244, 0.787, 10.333], [6.439, 10.145, 1.485], [3.329, 6.355, 7.679], [4.676, 2.115, 1.725], [10.604, 1.731, 6.327], [9.795, 7.106, 5.411], [2.403, 5.833, 5.335], [8.813, 2.774, 1.372], [2.373, 3.527, 7.451]], "Sn": [[1.847, 3.158, 9.466], [4.514, 0.643, 8.717], [9.497, 5.198, 4.75], [5.17, 6.263, 2.283], [4.46, 0.099, 1.682], [7.546, 3.789, 2.53], [9.502, 1.348, 4.61], [7.513, 6.741, 10.037], [10.324, 8.791, 0.815], [5.596, 8.622, 7.2], [4.422, 6.021, 5.762], [1.026, 10.684, 2.959], [2.369, 7.827, 1.072], [1.534, 5.37, 7.146], [2.267, 8.27, 8.631], [9.681, 2.201, 10.355]], "Zn": [[4.282, 5.671, 9.307], [2.402, 9.116, 5.782], [0.034, 0.153, 7.59], [7.126, 1.955, 9.011], [7.742, 10.643, 6.733], [4.051, 2.989, 6.705], [1.328, 2.708, 5.378], [6.574, 0.864, 4.208], [5.173, 9.013, 4.224], [8.07, 0.461, 1.447], [10.718, 3.276, 2.302], [7.201, 8.502, 2.122], [10.319, 5.905, 9.691], [4.799, 3.251, 0.182], [6.875, 3.325, 5.679], [9.69, 6.155, 1.863], [2.031, 5.594, 3.488], [4.434, 3.2, 3.344], [7.926, 9.848, 9.315], [7.142, 5.459, 7.525], [1.61, 0.358, 10.587], [5.136, 8.663, 10.591], [9.763, 3.397, 7.304], [3.597, 0.844, 5.009], [9.683, 7.823, 7.303], [9.696, 8.509, 4.148]]}}, "structure_relaxed_by_dft": {"cubic_cell_side_angstrom": 10.744, "positions_angstrom": {"O": [[6.316, 2.849, 3.855], [8.188, 0.553, 3.308], [2.403, 0.454, 1.604], [10.375, 10.741, 1.28], [2.344, 10.303, 4.394], [6.474, 0.085, 8.242], [5.362, 4.322, 6.486], [6.083, 7.547, 3.453], [0.179, 5.143, 3.102], [6.104, 6.822, 6.545], [6.47, 9.59, 5.666], [1.339, 9.453, 7.282], [3.424, 7.405, 10.094], [0.569, 3.045, 0.404], [8.816, 5.541, 0.246], [0.215, 4.378, 5.903], [3.979, 8.779, 1.796], [8.72, 6.473, 8.383], [0.519, 1.853, 3.543], [5.335, 2.414, 9.239], [0.266, 1.272, 9.198], [1.378, 9.148, 10.296], [5.932, 4.516, 1.49], [1.023, 8.652, 2.383], [8.699, 8.466, 10.432], [2.77, 1.407, 9.426], [9.089, 8.079, 2.357], [8.15, 5.555, 3.192], [0.394, 4.412, 8.701], [4.448, 10.415, 10.436], [4.039, 8.113, 5.581], [9.093, 3.277, 3.942], [0.72, 6.982, 8.097], [3.146, 2.744, 4.75], [3.111, 6.176, 2.009], [4.877, 0.116, 3.708], [7.775, 1.533, 5.804], [9.175, 9.687, 7.62], [3.94, 9.366, 8.048], [3.272, 4.296, 10.225], [6.192, 7.234, 0.78], [8.643, 3.053, 8.811], [0.466, 6.902, 0.523], [10.365, 10.215, 4.453], [6.171, 5.404, 9.234], [4.296, 1.114, 6.759], [4.623, 5.162, 3.905], [8.284, 4.489, 6.264], [6.431, 8.288, 9.022], [8.216, 0.785, 10.291], [6.423, 10.119, 1.482], [3.326, 6.346, 7.664], [4.676, 2.117, 1.701], [10.581, 1.731, 6.315], [9.782, 7.089, 5.405], [2.4, 5.842, 5.326], [8.779, 2.746, 1.37], [2.369, 3.52, 7.431]], "Sn": [[1.839, 3.151, 9.445], [4.491, 0.638, 8.694], [9.469, 5.191, 4.739], [5.166, 6.243, 2.284], [4.45, 0.108, 1.67], [7.521, 3.764, 2.531], [9.485, 1.354, 4.598], [7.495, 6.708, 10.015], [10.301, 8.77, 0.811], [5.601, 8.636, 7.174], [4.424, 6.029, 5.745], [1.028, 10.665, 2.953], [2.365, 7.805, 1.076], [1.528, 5.361, 7.127], [2.271, 8.253, 8.613], [9.641, 2.215, 10.326]], "Zn": [[4.277, 5.661, 9.285], [2.358, 9.053, 5.756], [0.036, 0.155, 7.573], [7.109, 1.947, 8.943], [7.748, 10.61, 6.71], [4.052, 2.997, 6.689], [1.329, 2.713, 5.36], [6.555, 0.821, 4.236], [5.112, 8.994, 4.17], [8.047, 0.474, 1.443], [10.712, 3.274, 2.291], [7.192, 8.484, 2.138], [10.298, 5.887, 9.671], [4.82, 3.272, 0.167], [6.853, 3.317, 5.668], [9.661, 6.135, 1.86], [2.017, 5.596, 3.489], [4.416, 3.18, 3.327], [7.904, 9.817, 9.3], [7.114, 5.428, 7.509], [1.578, 0.366, 10.57], [5.138, 8.639, 10.569], [9.739, 3.386, 7.277], [3.578, 0.837, 5.008], [9.664, 7.795, 7.293], [9.682, 8.492, 4.145]]}}, "run_times": ["r²SCAN response to a field in our DFT code, 4 runs (100 atoms): 29 to 33 s each on one H100."]}